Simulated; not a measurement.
{"formula": "ZnInCrSe4", "space_group": "Imma", "property": "magnetic ground state among collinear orders", "method": {"name": "r²SCAN", "program": "dft", "known_error": "On insulators without a U in our tests, it told rightly whether a magnet has a net moment or is an antiferromagnet in 124 of 135, missed measured ordered moments by 0.4 μB on average, and gave an order to 9 of 22 that really have none. Its competing phases and elements may have used one too. Put on one zero, their energies agreed within 0.13 meV per atom in nine of ten, but about one magnetic run in fifty ended in another state."}, "notes": ["The moments are spins alone, and a site's is that within a sphere whose radius is about 0.4 of its atom's shortest bond.", "A label such as Se1 counts that element's sites, in the structure's order."], "caution": "Some of these results are doubtful; see the notes after them.", "values": {"magnetic_order": "antiferromagnetic", "kind_of_order_is_decided_in_this_method": true, "net_moment_μB_per_formula_unit": 0.0, "site_moments_μB": {"Cr": [2.94, -2.94], "Se1": [0.07, -0.07], "Se2": [0.04, -0.04]}, "list_of_orders": [{"order": "the ground state's order (spins opposed in none of the Cr–Cr pairs at 3.82 Å and all at 6.68 Å)", "energy_meV_per_magnetic_atom": -9.7}, {"order": "spins opposed in none of the Cr–Cr pairs at 3.82 Å and half at 6.68 Å", "energy_meV_per_magnetic_atom": -6.2}, {"order": "parallel spins", "energy_meV_per_magnetic_atom": 0}, {"order": "spins opposed in half of the Cr–Cr pairs at 3.82 Å and half at 6.68 Å", "energy_meV_per_magnetic_atom": 3.4}, {"order": "spins opposed in all of the Cr–Cr pairs at 3.82 Å and half at 6.68 Å", "energy_meV_per_magnetic_atom": 18.3}]}, "structure": {"cell": {"a": 7.636, "b": 7.681, "c": 10.932}, "sites": [["Zn", "4e", 0, 0.25, 0.6231], ["In", "4a", 0, 0, 0], ["Cr", "4c", 0.25, 0.25, 0.25], ["Se", "8h", 0, 0.0223, 0.2505], ["Se", "8i", 0.2474, 0.25, 0.0161]], "relaxed_in": "r²SCAN", "starting_structure": "a calculated one from the Alexandria database"}, "ground_state": {"method": "r²SCAN", "program": "dft", "energy_above_hull_meV_per_atom": 43}, "notes_on_the_results": {"notes": ["By their coarse meshes of k-points, the list's energies can be several meV off.", "Spins are parallel out to 3.82 Å, and opposed in all of the Cr–Cr pairs at 6.68 Å and in none at 7.64 Å. The spins form alternating (001) layers, 5.5 Å apart.", "This is the lowest state found from eight collinear starts. The list's distances and energies, per Cr, are from rougher runs with fewer k-points, on the structure relaxed from parallel spins. With the full k-points, and relaxed only where that promised a gain, this state lies 9.7 meV per Cr below parallel spins. Relaxing this order promised next to no gain, so its structure is the one to which the parallel start relaxed. The list leaves out further states, from +20 up.", "Without a U, the gap in r²SCAN of a compound with moments on an open d shell can be several times too narrow."]}}